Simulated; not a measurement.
{"formula": "WN", "space_group": "P-6m2", "property": "dilute substitutional solute", "of": {"solute": "Rh"}, "method": {"name": "r²SCAN supercell, relaxed in a fixed cell and corrected for its strain", "program": "dft", "known_error": "In pure non-magnetic metals, plain r²SCAN missed 22 measured heats of solution by 0.13 eV on average and up to 0.5, 32 changes of volume by 0.6 Å³ and up to 3.8, with transition metals' the worst, and 18 bindings with a vacancy by 0.07 eV and up to 0.2, and all three heats at saturation were 0.3 to 0.7 eV too high; no compound was checked."}, "notes": ["One atom of Rh took the place of one of W or N in a supercell of 64 atoms that repeats every 9.5 Å, and the atoms were relaxed in the fixed cell. Each of two unlike sites was calculated.", "No site between the atoms was calculated. Each relaxation kept its starting symmetry, so a lower form with less would have been missed. Zero-point motion and the entropy of vibrations are left out.", "The values leave out spin–orbit coupling.", "The remaining notes are on the crystal's structure and ground state.", "A real form can lie above another if it is made at high pressure or temperature. DFT can also misrank two forms, as r²SCAN puts rutile above anatase, and hcp Co above bcc."], "values": {"replaces": "W", "heat_of_solution_from_its_element_eV": -0.17, "chemical_potential_of_the_replaced_atom_for_that_heat_from_its_element_eV": 0.0, "heat_of_solution_at_saturation_eV": 0.23, "change_of_volume_Å3_per_solute_atom": 1.9}, "structure": {"cell": {"a": 2.852, "c": 2.891}, "sites": [["W", "1a", 0, 0, 0], ["N", "1d", "1/3", "2/3", 0.5]], "relaxed_in": "r²SCAN", "starting_structure": "a calculated one from the Materials Project"}, "ground_state": {"method": "r²SCAN", "program": "dft", "energy_above_hull_meV_per_atom": 326, "magnetic_order": "none"}, "notes_on_the_results": {"notes": ["Its heat of solution on W is −0.17 eV, counted from fcc Rh (space group Fm-3m), so dissolving it gives off heat. By these energies the host can't form from its gas at 1000 K and 1 bar, so that is in the growth that needs the least of it, with a chemical potential, counted from the element at 0 K, of 0.00 eV for W, in equilibrium with elemental W. It would be 2.24 eV on N. At saturation the heat on W is 0.23 eV, with chemical potentials, counted from the elements at 0 K, of −0.40 eV for Rh and 0.00 eV for W, in equilibrium with elemental W and solid WRh₂ from Alexandria. The higher that is, the less dissolves. The host lies 313 meV per atom above its competing phases, which set the chemical potentials. Its own atoms' are on average that much higher, and one element's may be several times that, which would shift the heats.", "Relaxing moves the nearest atoms: 6 N by 0.16 Å outwards on average. By the cell's stress and the host's bulk modulus, each atom of Rh would swell the crystal by 1.9 Å³, or 19% of a mean atom's volume. The Rh has next to no moment.", "The remaining notes are on the crystal's structure and ground state.", "The crystal lies 326 meV per atom above another structure of this formula, one from OQMD in space group Pm-3m."]}, "run_times": {"this_property": ["Choice of a supercell: 3 s on 16 vCPUs (AMD EPYC).", "r²SCAN single point, 3 runs (2 atoms, 6,912 k-points): 20 to 26 s each on 4 vCPUs (AMD EPYC), summing to 67 s.", "r²SCAN single point, 4 runs (64 atoms): from 38 s (3×3×3 k-mesh, spin-polarised) to 2.1 min (6×6×6 k-mesh) on 16 vCPUs (AMD EPYC), summing to 5.3 min.", "r²SCAN relaxation in a fixed cell, 4 runs (64 atoms, 3×3×3 k-mesh): from 49 s (5 steps) to 76 s (10 steps) on 16 vCPUs (AMD EPYC), summing to 3.9 min.", "Together these used 2.5 vCPU-hours.", "Its runs, timed or not, include those on the perfect crystal, but not any shared ones behind its elements' energies and its competing phases."]}}